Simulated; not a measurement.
{"formula": "Ca3SiO4Cl2", "space_group": "P2_1/c", "property": "infrared spectrum", "method": {"name": "r²SCAN, from the harmonic vibrations at Γ and the Born charges", "program": "dft", "known_error": "In our tests of r²SCAN on 200 measured infrared and Raman lines of 41 crystals, half of the frequencies were within 1.6% and nine in ten within 7%, soft ones worst, but no intensity was compared with a measurement."}, "notes": ["By symmetry, the optical modes are 30Ag + 30Bg, seen in Raman spectra alone; and 29Au + 28Bu, seen in infrared spectra alone.", "Only a few kinds of bond are examined in naming a mode's motion, so it may also stretch others.", "The lines are at their harmonic, transverse frequencies. Stability away from Γ wasn't calculated. Intensities are areas, averaged over directions and for a mole of the formula as it's written. A relative one has the largest as 100, and is null where symmetry forbids the line. Brackets give the direction of the field that is absorbed. Only the main shares of the kinetic energy are given.", "The remaining notes are on the crystal's structure and ground state.", "The gap in r²SCAN is typically 20 to 30% too narrow, by our tests."], "caution": "Some of these results are doubtful; see the notes after them.", "structure": {"cell": {"a": 9.806, "b": 6.716, "c": 10.853, "beta": 105.72}, "sites": [["Ca", "4e", 0.0732, 0.2179, 0.388], ["Ca", "4e", 0.3038, 0.7412, 0.4548], ["Ca", "4e", 0.4198, 0.0422, 0.7282], ["Si", "4e", 0.3805, 0.2498, 0.4699], ["O", "4e", 0.2664, 0.0833, 0.8939], ["O", "4e", 0.2793, 0.0695, 0.4957], ["O", "4e", 0.4842, 0.1975, 0.3799], ["O", "4e", 0.4849, 0.1878, 0.1086], ["Cl", "4e", 0.0087, 0.203, 0.6243], ["Cl", "4e", 0.2173, 0.6767, 0.6826]], "relaxed_in": "r²SCAN", "starting_structure": "a measured one from the Crystallography Open Database"}, "values": {"infrared_active_lines": 57, "strongest_line_cm-1": 968, "its_intensity_km_per_mol": 753, "total_intensity_km_per_mol": 5138, "highest_polar_longitudinal_frequency_cm-1": 1012, "lines": [{"frequency_cm-1": 56, "symmetry": "Ag", "relative_intensity": null, "raman_active": true, "kinetic_energy": "Ca 54%, Cl 37%"}, {"frequency_cm-1": 65, "symmetry": "Bu (⊥ b)", "relative_intensity": 0, "raman_active": false, "kinetic_energy": "Cl 53%, Ca 39%"}, {"frequency_cm-1": 77, "symmetry": "Bg", "relative_intensity": null, "raman_active": true, "kinetic_energy": "Cl 72%, Ca 22%"}, {"frequency_cm-1": 82, "symmetry": "Au (∥ b)", "relative_intensity": 0, "raman_active": false, "kinetic_energy": "Ca 39%, Cl 28%, O 24%"}, {"frequency_cm-1": 86, "symmetry": "Ag", "relative_intensity": null, "raman_active": true, "kinetic_energy": "Cl 67%, Ca 19%"}, {"frequency_cm-1": 87, "symmetry": "Bg", "relative_intensity": null, "raman_active": true, "kinetic_energy": "Ca 45%, Cl 38%"}, {"frequency_cm-1": 91, "symmetry": "Bu (⊥ b)", "relative_intensity": 0, "raman_active": false, "kinetic_energy": "Cl 50%, Ca 40%"}, {"frequency_cm-1": 91, "symmetry": "Au (∥ b)", "relative_intensity": 0, "raman_active": false, "kinetic_energy": "Cl 50%, Ca 27%, O 17%"}, {"frequency_cm-1": 93, "symmetry": "Ag", "relative_intensity": null, "raman_active": true, "kinetic_energy": "Cl 76%"}, {"frequency_cm-1": 95, "symmetry": "Bg", "relative_intensity": null, "raman_active": true, "kinetic_energy": "Ca 69%, Cl 19%"}, {"frequency_cm-1": 101, "symmetry": "Au (∥ b)", "relative_intensity": 10, "raman_active": false, "kinetic_energy": "Cl 73%, Ca 22%"}, {"frequency_cm-1": 102, "symmetry": "Bu (⊥ b)", "relative_intensity": 0, "raman_active": false, "kinetic_energy": "Ca 42%, Cl 31%, O 17%"}, {"frequency_cm-1": 114, "symmetry": "Ag", "relative_intensity": null, "raman_active": true, "kinetic_energy": "Ca 56%, Cl 24%, O 18%"}, {"frequency_cm-1": 115, "symmetry": "Bg", "relative_intensity": null, "raman_active": true, "kinetic_energy": "Cl 78%"}, {"frequency_cm-1": 120, "symmetry": "Au (∥ b)", "relative_intensity": 6, "raman_active": false, "kinetic_energy": "Cl 47%, Ca 45%"}, {"frequency_cm-1": 121, "symmetry": "Bu (⊥ b)", "relative_intensity": 6, "raman_active": false, "kinetic_energy": "Cl 79%, Ca 19%"}, {"frequency_cm-1": 126, "symmetry": "Ag", "relative_intensity": null, "raman_active": true, "kinetic_energy": "Cl 53%, Ca 32%"}, {"frequency_cm-1": 127, "symmetry": "Bg", "relative_intensity": null, "raman_active": true, "kinetic_energy": "Cl 35%, Ca 32%, O 23%"}, {"frequency_cm-1": 129, "symmetry": "Au (∥ b)", "relative_intensity": 0, "raman_active": false, "kinetic_energy": "Ca 56%, Cl 39%"}, {"frequency_cm-1": 131, "symmetry": "Bu (⊥ b)", "relative_intensity": 11, "raman_active": false, "kinetic_energy": "Cl 56%, Ca 42%"}, {"frequency_cm-1": 131, "symmetry": "Ag", "relative_intensity": null, "raman_active": true, "kinetic_energy": "Ca 58%, Cl 28%"}, {"frequency_cm-1": 134, "symmetry": "Ag", "relative_intensity": null, "raman_active": true, "kinetic_energy": "Ca 53%, Cl 26%, O 17%"}, {"frequency_cm-1": 138, "symmetry": "Au (∥ b)", "relative_intensity": 0, "raman_active": false, "kinetic_energy": "Cl 66%, Ca 19%"}, {"frequency_cm-1": 138, "symmetry": "Bg", "relative_intensity": null, "raman_active": true, "kinetic_energy": "Cl 50%, Ca 40%"}, {"frequency_cm-1": 147, "symmetry": "Ag", "relative_intensity": null, "raman_active": true, "kinetic_energy": "Ca 49%, Cl 34%"}, {"frequency_cm-1": 149, "symmetry": "Bg", "relative_intensity": null, "raman_active": true, "kinetic_energy": "Cl 52%, Ca 22%, O 21%"}, {"frequency_cm-1": 149, "symmetry": "Ag", "relative_intensity": null, "raman_active": true, "kinetic_energy": "Ca 38%, Cl 34%, O 21%"}, {"frequency_cm-1": 151, "symmetry": "Ag", "relative_intensity": null, "raman_active": true, "kinetic_energy": "Ca 50%, Cl 25%, O 20%"}, {"frequency_cm-1": 157, "symmetry": "Bu (⊥ b)", "relative_intensity": 3, "raman_active": false, "kinetic_energy": "Ca 63%, O 15%"}, {"frequency_cm-1": 160, "symmetry": "Au (∥ b)", "relative_intensity": 0, "raman_active": false, "kinetic_energy": "Cl 58%, Ca 40%"}, {"frequency_cm-1": 167, "symmetry": "Bu (⊥ b)", "relative_intensity": 4, "raman_active": false, "kinetic_energy": "Cl 46%, O 33%"}, {"frequency_cm-1": 167, "symmetry": "Bg", "relative_intensity": null, "raman_active": true, "kinetic_energy": "Ca 43%, Cl 33%, O 18%"}, {"frequency_cm-1": 168, "symmetry": "Ag", "relative_intensity": null, "raman_active": true, "kinetic_energy": "Ca 40%, O 30%, Si 18%"}, {"frequency_cm-1": 169, "symmetry": "Bu (⊥ b)", "relative_intensity": 1, "raman_active": false, "kinetic_energy": "Cl 47%, O 24%, Ca 16%"}, {"frequency_cm-1": 172, "symmetry": "Au (∥ b)", "relative_intensity": 0, "raman_active": false, "kinetic_energy": "Ca 46%, O 26%, Cl 23%"}, {"frequency_cm-1": 174, "symmetry": "Bg", "relative_intensity": null, "raman_active": true, "kinetic_energy": "Ca 55%, Cl 29%"}, {"frequency_cm-1": 178, "symmetry": "Bu (⊥ b)", "relative_intensity": 19, "raman_active": false, "kinetic_energy": "Cl 54%, Ca 26%, O 19%"}, {"frequency_cm-1": 179, "symmetry": "Au (∥ b)", "relative_intensity": 0, "raman_active": false, "kinetic_energy": "Ca 72%, Cl 18%"}, {"frequency_cm-1": 185, "symmetry": "Bg", "relative_intensity": null, "raman_active": true, "kinetic_energy": "Cl 65%, O 20%"}, {"frequency_cm-1": 189, "symmetry": "Au (∥ b)", "relative_intensity": 0, "raman_active": false, "kinetic_energy": "Cl 76%, Ca 18%"}, {"frequency_cm-1": 194, "symmetry": "Bg", "relative_intensity": null, "raman_active": true, "kinetic_energy": "Ca 71%, O 16%"}, {"frequency_cm-1": 195, "symmetry": "Bu (⊥ b)", "relative_intensity": 4, "raman_active": false, "kinetic_energy": "Ca 62%, Cl 27%"}, {"frequency_cm-1": 196, "symmetry": "Ag", "relative_intensity": null, "raman_active": true, "kinetic_energy": "Cl 45%, Ca 38%"}, {"frequency_cm-1": 202, "symmetry": "Au (∥ b)", "relative_intensity": 0, "raman_active": false, "kinetic_energy": "Ca 62%, O 28%"}, {"frequency_cm-1": 203, "symmetry": "Ag", "relative_intensity": null, "raman_active": true, "kinetic_energy": "Cl 52%, Ca 32%"}, {"frequency_cm-1": 209, "symmetry": "Bg", "relative_intensity": null, "raman_active": true, "kinetic_energy": "Ca 39%, Cl 32%, O 22%"}, {"frequency_cm-1": 211, "symmetry": "Au (∥ b)", "relative_intensity": 0, "raman_active": false, "kinetic_energy": "Ca 41%, O 32%, Cl 25%"}, {"frequency_cm-1": 215, "symmetry": "Bg", "relative_intensity": null, "raman_active": true, "kinetic_energy": "O 49%, Cl 25%, Ca 24%"}, {"frequency_cm-1": 217, "symmetry": "Au (∥ b)", "relative_intensity": 2, "raman_active": false, "kinetic_energy": "Ca 48%, Cl 37%"}, {"frequency_cm-1": 219, "symmetry": "Ag", "relative_intensity": null, "raman_active": true, "kinetic_energy": "Ca 36%, O 29%, Cl 26%"}, {"frequency_cm-1": 219, "symmetry": "Bg", "relative_intensity": null, "raman_active": true, "kinetic_energy": "Ca 62%, Cl 28%"}, {"frequency_cm-1": 221, "symmetry": "Bu (⊥ b)", "relative_intensity": 7, "raman_active": false, "kinetic_energy": "Ca 41%, Cl 34%, O 25%"}, {"frequency_cm-1": 227, "symmetry": "Ag", "relative_intensity": null, "raman_active": true, "kinetic_energy": "O 51%, Ca 28%"}, {"frequency_cm-1": 231, "symmetry": "Bu (⊥ b)", "relative_intensity": 3, "raman_active": false, "kinetic_energy": "O 60%, Cl 20%, Ca 19%", "motion": "turns SiO₄ groups"}, {"frequency_cm-1": 233, "symmetry": "Bu (⊥ b)", "relative_intensity": 4, "raman_active": false, "kinetic_energy": "O 37%, Ca 32%, Cl 29%"}, {"frequency_cm-1": 233, "symmetry": "Ag", "relative_intensity": null, "raman_active": true, "kinetic_energy": "Ca 48%, Cl 36%"}, {"frequency_cm-1": 236, "symmetry": "Bg", "relative_intensity": null, "raman_active": true, "kinetic_energy": "Ca 48%, Cl 23%, O 23%"}, {"frequency_cm-1": 238, "symmetry": "Ag", "relative_intensity": null, "raman_active": true, "kinetic_energy": "Ca 75%"}, {"frequency_cm-1": 239, "symmetry": "Au (∥ b)", "relative_intensity": 6, "raman_active": false, "kinetic_energy": "Ca 57%, O 38%"}, {"frequency_cm-1": 245, "symmetry": "Au (∥ b)", "relative_intensity": 9, "raman_active": false, "kinetic_energy": "Ca 47%, O 40%"}, {"frequency_cm-1": 246, "symmetry": "Bg", "relative_intensity": null, "raman_active": true, "kinetic_energy": "O 61%, Ca 20%, Si 16%"}, {"frequency_cm-1": 246, "symmetry": "Bu (⊥ b)", "relative_intensity": 5, "raman_active": false, "kinetic_energy": "Ca 74%, O 18%"}, {"frequency_cm-1": 253, "symmetry": "Au (∥ b)", "relative_intensity": 0, "raman_active": false, "kinetic_energy": "Ca 68%, O 18%"}, {"frequency_cm-1": 257, "symmetry": "Ag", "relative_intensity": null, "raman_active": true, "kinetic_energy": "O 57%, Ca 41%"}, {"frequency_cm-1": 259, "symmetry": "Bu (⊥ b)", "relative_intensity": 51, "raman_active": false, "kinetic_energy": "Ca 53%, O 38%"}, {"frequency_cm-1": 277, "symmetry": "Au (∥ b)", "relative_intensity": 3, "raman_active": false, "kinetic_energy": "O 46%, Ca 38%, Si 16%"}, {"frequency_cm-1": 280, "symmetry": "Ag", "relative_intensity": null, "raman_active": true, "kinetic_energy": "O 50%, Ca 47%"}, {"frequency_cm-1": 280, "symmetry": "Bg", "relative_intensity": null, "raman_active": true, "kinetic_energy": "O 61%, Ca 33%", "motion": "turns SiO₄ groups"}, {"frequency_cm-1": 283, "symmetry": "Bu (⊥ b)", "relative_intensity": 11, "raman_active": false, "kinetic_energy": "Ca 88%"}, {"frequency_cm-1": 293, "symmetry": "Bg", "relative_intensity": null, "raman_active": true, "kinetic_energy": "Ca 69%, O 25%"}, {"frequency_cm-1": 299, "symmetry": "Bg", "relative_intensity": null, "raman_active": true, "kinetic_energy": "Ca 70%, O 24%"}, {"frequency_cm-1": 303, "symmetry": "Bu (⊥ b)", "relative_intensity": 52, "raman_active": false, "kinetic_energy": "O 47%, Ca 45%"}, {"frequency_cm-1": 311, "symmetry": "Bg", "relative_intensity": null, "raman_active": true, "kinetic_energy": "O 50%, Ca 44%"}, {"frequency_cm-1": 311, "symmetry": "Au (∥ b)", "relative_intensity": 14, "raman_active": false, "kinetic_energy": "O 63%, Ca 23%"}, {"frequency_cm-1": 313, "symmetry": "Ag", "relative_intensity": null, "raman_active": true, "kinetic_energy": "O 56%, Ca 36%"}, {"frequency_cm-1": 317, "symmetry": "Bu (⊥ b)", "relative_intensity": 32, "raman_active": false, "kinetic_energy": "O 47%, Ca 47%"}, {"frequency_cm-1": 321, "symmetry": "Au (∥ b)", "relative_intensity": 8, "raman_active": false, "kinetic_energy": "Ca 45%, O 44%"}, {"frequency_cm-1": 350, "symmetry": "Bu (⊥ b)", "relative_intensity": 0, "raman_active": false, "kinetic_energy": "O 56%, Ca 32%"}, {"frequency_cm-1": 350, "symmetry": "Au (∥ b)", "relative_intensity": 26, "raman_active": false, "kinetic_energy": "O 58%, Ca 32%"}, {"frequency_cm-1": 366, "symmetry": "Ag", "relative_intensity": null, "raman_active": true, "kinetic_energy": "O 55%, Ca 37%"}, {"frequency_cm-1": 366, "symmetry": "Bg", "relative_intensity": null, "raman_active": true, "kinetic_energy": "O 59%, Ca 32%"}, {"frequency_cm-1": 369, "symmetry": "Bg", "relative_intensity": null, "raman_active": true, "kinetic_energy": "O 74%, Ca 17%"}, {"frequency_cm-1": 369, "symmetry": "Ag", "relative_intensity": null, "raman_active": true, "kinetic_energy": "O 81%", "motion": "bends SiO₄ groups"}, {"frequency_cm-1": 373, "symmetry": "Au (∥ b)", "relative_intensity": 0, "raman_active": false, "kinetic_energy": "O 95%", "motion": "bends SiO₄ groups"}, {"frequency_cm-1": 402, "symmetry": "Bu (⊥ b)", "relative_intensity": 3, "raman_active": false, "kinetic_energy": "O 97%", "motion": "bends SiO₄ groups"}, {"frequency_cm-1": 441, "symmetry": "Bg", "relative_intensity": null, "raman_active": true, "kinetic_energy": "O 93%", "motion": "bends SiO₄ groups"}, {"frequency_cm-1": 457, "symmetry": "Bu (⊥ b)", "relative_intensity": 0, "raman_active": false, "kinetic_energy": "O 79%, Si 19%", "motion": "bends SiO₄ groups"}, {"frequency_cm-1": 462, "symmetry": "Au (∥ b)", "relative_intensity": 33, "raman_active": false, "kinetic_energy": "O 79%, Si 19%", "motion": "bends SiO₄ groups"}, {"frequency_cm-1": 466, "symmetry": "Ag", "relative_intensity": null, "raman_active": true, "kinetic_energy": "O 89%", "motion": "bends SiO₄ groups"}, {"frequency_cm-1": 475, "symmetry": "Au (∥ b)", "relative_intensity": 2, "raman_active": false, "kinetic_energy": "O 93%", "motion": "bends SiO₄ groups"}, {"frequency_cm-1": 483, "symmetry": "Ag", "relative_intensity": null, "raman_active": true, "kinetic_energy": "O 81%, Si 19%", "motion": "bends SiO₄ groups"}, {"frequency_cm-1": 498, "symmetry": "Bg", "relative_intensity": null, "raman_active": true, "kinetic_energy": "O 79%, Si 18%", "motion": "bends SiO₄ groups"}, {"frequency_cm-1": 499, "symmetry": "Bu (⊥ b)", "relative_intensity": 0, "raman_active": false, "kinetic_energy": "O 94%", "motion": "bends SiO₄ groups"}, {"frequency_cm-1": 531, "symmetry": "Bu (⊥ b)", "relative_intensity": 11, "raman_active": false, "kinetic_energy": "O 69%, Si 24%", "motion": "bends SiO₄ groups"}, {"frequency_cm-1": 538, "symmetry": "Au (∥ b)", "relative_intensity": 0, "raman_active": false, "kinetic_energy": "O 80%, Si 17%", "motion": "bends SiO₄ groups"}, {"frequency_cm-1": 539, "symmetry": "Ag", "relative_intensity": null, "raman_active": true, "kinetic_energy": "O 76%, Si 20%", "motion": "bends SiO₄ groups"}, {"frequency_cm-1": 564, "symmetry": "Au (∥ b)", "relative_intensity": 0, "raman_active": false, "kinetic_energy": "O 80%, Si 20%", "motion": "bends SiO₄ groups"}, {"frequency_cm-1": 564, "symmetry": "Bg", "relative_intensity": null, "raman_active": true, "kinetic_energy": "O 78%, Si 18%", "motion": "bends SiO₄ groups"}, {"frequency_cm-1": 567, "symmetry": "Bu (⊥ b)", "relative_intensity": 31, "raman_active": false, "kinetic_energy": "O 78%, Si 22%", "motion": "bends SiO₄ groups"}, {"frequency_cm-1": 594, "symmetry": "Bg", "relative_intensity": null, "raman_active": true, "kinetic_energy": "O 80%, Si 16%", "motion": "bends SiO₄ groups"}, {"frequency_cm-1": 595, "symmetry": "Ag", "relative_intensity": null, "raman_active": true, "kinetic_energy": "O 83%, Si 15%", "motion": "bends SiO₄ groups"}, {"frequency_cm-1": 840, "symmetry": "Au (∥ b)", "relative_intensity": 2, "raman_active": false, "kinetic_energy": "O 98%", "motion": "stretches Si–O symmetrically"}, {"frequency_cm-1": 845, "symmetry": "Bu (⊥ b)", "relative_intensity": 1, "raman_active": false, "kinetic_energy": "O 95%", "motion": "stretches Si–O"}, {"frequency_cm-1": 846, "symmetry": "Ag", "relative_intensity": null, "raman_active": true, "kinetic_energy": "O 98%", "motion": "stretches Si–O symmetrically"}, {"frequency_cm-1": 846, "symmetry": "Bg", "relative_intensity": null, "raman_active": true, "kinetic_energy": "O 98%", "motion": "stretches Si–O symmetrically"}, {"frequency_cm-1": 861, "symmetry": "Bu (⊥ b)", "relative_intensity": 6, "raman_active": false, "kinetic_energy": "O 61%, Si 39%", "motion": "stretches Si–O antisymmetrically"}, {"frequency_cm-1": 868, "symmetry": "Au (∥ b)", "relative_intensity": 98, "raman_active": false, "kinetic_energy": "O 59%, Si 40%", "motion": "stretches Si–O antisymmetrically"}, {"frequency_cm-1": 874, "symmetry": "Ag", "relative_intensity": null, "raman_active": true, "kinetic_energy": "O 58%, Si 42%", "motion": "stretches Si–O antisymmetrically"}, {"frequency_cm-1": 883, "symmetry": "Bg", "relative_intensity": null, "raman_active": true, "kinetic_energy": "O 57%, Si 43%", "motion": "stretches Si–O antisymmetrically"}, {"frequency_cm-1": 910, "symmetry": "Ag", "relative_intensity": null, "raman_active": true, "kinetic_energy": "O 55%, Si 45%", "motion": "stretches Si–O antisymmetrically"}, {"frequency_cm-1": 923, "symmetry": "Bu (⊥ b)", "relative_intensity": 90, "raman_active": false, "kinetic_energy": "O 53%, Si 46%", "motion": "stretches Si–O antisymmetrically"}, {"frequency_cm-1": 928, "symmetry": "Bg", "relative_intensity": null, "raman_active": true, "kinetic_energy": "O 58%, Si 42%", "motion": "stretches Si–O antisymmetrically"}, {"frequency_cm-1": 934, "symmetry": "Bg", "relative_intensity": null, "raman_active": true, "kinetic_energy": "O 52%, Si 47%", "motion": "stretches Si–O antisymmetrically"}, {"frequency_cm-1": 949, "symmetry": "Au (∥ b)", "relative_intensity": 0, "raman_active": false, "kinetic_energy": "O 53%, Si 47%", "motion": "stretches Si–O antisymmetrically"}, {"frequency_cm-1": 959, "symmetry": "Ag", "relative_intensity": null, "raman_active": true, "kinetic_energy": "O 53%, Si 47%", "motion": "stretches Si–O antisymmetrically"}, {"frequency_cm-1": 968, "symmetry": "Bu (⊥ b)", "relative_intensity": 100, "raman_active": false, "kinetic_energy": "O 55%, Si 45%", "motion": "stretches Si–O antisymmetrically"}, {"frequency_cm-1": 985, "symmetry": "Au (∥ b)", "relative_intensity": 0, "raman_active": false, "kinetic_energy": "O 56%, Si 44%", "motion": "stretches Si–O antisymmetrically"}]}, "ground_state": {"method": "r²SCAN", "program": "dft", "energy_above_hull_meV_per_atom": 0, "magnetic_order": "none"}, "notes_on_the_results": {"notes": ["The second strongest line, at 868 cm⁻¹, is 98% as strong as the strongest, so a small error could make them change places.", "The Born charges, as means over directions and each element's atoms, are 2.39 for Ca, 2.85 for Si, −1.91 for O and −1.18 for Cl. A line's dipole needn't follow from the mean Born charges, since their principal values run from −2.46 to −1.42 for O and from −1.46 to −0.88 for Cl."]}, "run_times": {"this_property": ["r²SCAN DFPT Γ-point phonons, permittivity and Born charges with their ground state (40 atoms, 18 k-points, further k-points of its own for the field's response): 73 s on 16 vCPUs (AMD EPYC)."]}}